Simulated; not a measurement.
{"formula": "MgCu2Si2", "space_group": "I4/mmm", "property": "relaxed structure and formation energy", "method": {"name": "r²SCAN", "program": "dft", "known_error": "On alloys and other crystals with few anions or none in our tests, it missed measured formation enthalpies by 0.05 eV per atom and volumes by 1.5% on average. Its competing phases and elements may have used any of our builds. Put on one zero, their energies agreed within 0.13 meV per atom in nine of ten, but about one magnetic run in fifty ended in another state."}, "notes": ["A learned potential took the relaxation's first steps, and DFT finished it. No distortion of lower symmetry was looked for, except any that an order of spins or orbitals brings, so the crystal may be unstable against one.", "The hull is built from a list of measured and predicted phases of these elements, in the same method. Most of those were relaxed by a learned potential and then loosely by DFT, which in a few left the potential's cell as it was.", "In our tests the cohesive energies of 22 transition metals missed by 0.4 eV per atom on average, and a compound carries its elements' errors in proportion.", "The states at the Fermi level are averaged over about 0.1 eV.", "The formation energy is relative to hcp Mg, fcc Cu and diamond Si.", "Our list of phases has no other structure of this formula, so none was compared."], "structure": {"cell": {"a": 3.847, "c": 10.055}, "sites": [["Mg", "2a", 0, 0, 0], ["Cu", "4d", 0, 0.5, 0.25], ["Si", "4e", 0, 0, 0.3863]], "relaxed_in": "r²SCAN", "before_relaxation": {"source": "a calculated one from the Alexandria database", "space_group": "I4/mmm", "cell": {"a": 3.877, "c": 10.137}, "sites": [["Mg", "2a", 0, 0, 0], ["Cu", "4d", 0, 0.5, 0.25], ["Si", "4e", 0, 0, 0.3867]]}}, "values": {"formation_energy_eV_per_atom": -0.081, "energy_above_hull_meV_per_atom": 80, "cohesive_energy_eV_per_atom": 3.85, "band_gap_eV": 0.0, "states_at_fermi_level_per_eV_per_atom": 0.32, "unenhanced_sommerfeld_coefficient_mJ_per_K2_per_mol_of_atoms": 0.75, "density_g_per_cm3": 4.63, "volume_Å3_per_atom": 14.88, "magnetic_order": "none", "dimensions_of_bonding": 3, "is_polar": false, "nearest_neighbours_Å": {"Si–Si": 2.29, "Cu–Si": 2.36, "Mg–Si": 2.95}, "neighbours": {"Mg": "8 Si at 2.95 Å and 8 Cu at 3.17 Å", "Cu": "4 Si at 2.36 Å, 4 Cu at 2.72 Å and 4 Mg at 3.17 Å", "Si": "1 Si at 2.29 Å, 4 Cu at 2.36 Å and 4 Mg at 2.95 Å"}, "shortest_distances_of_other_pairs_Å": {"Mg–Mg": 3.85}, "lowest_mixture_of_other_formulas": [{"formula": "Mg6Cu16Si7", "space_group": "Fm-3m", "share_of_atoms": 0.414, "formation_energy_eV_per_atom": -0.187, "structure_is_from": "the Materials Project"}, {"formula": "Mg2Cu3Si", "space_group": "P6_3/mmc", "share_of_atoms": 0.343, "formation_energy_eV_per_atom": -0.241, "structure_is_from": "the Materials Project"}, {"formula": "Si", "share_of_atoms": 0.243}], "energy_above_that_mixture_meV_per_atom": 80}, "notes_on_the_results": {"notes": ["The relaxed crystal is itself among the listed phases, one built by analogy with a form of CaCu₂Si₂.", "No lower state came from starting with parallel spins."]}, "run_times": {"relaxation_and_ground_state": ["The learned potential PET-MAD, first guess at the structure, which DFT may not use (5 atoms): 11 s on 4 vCPUs (AMD EPYC).", "r²SCAN single point, 5 runs (5 atoms): from 6 s (147 k-points, spin-polarised) to 9 s (512 k-points, spin-polarised, light settings) on 4 vCPUs, summing to 36 s.", "r²SCAN relaxation, 2 runs (5 atoms): 9 s (512 k-points, 5 steps) and 14 s (1,200 k-points, 6 steps) on 4 vCPUs.", "r²SCAN single point with band energies (5 atoms, 576 k-points, bands at 284 k-points): 8 s on 4 vCPUs (AMD EPYC).", "Together these used 5.2 vCPU-minutes."]}}